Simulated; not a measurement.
{"formula": "Mn3Ga", "space_group": "P6_3/mmc", "property": "plasma frequency and Fermi velocity", "method": {"name": "r²SCAN", "program": "The DFT code and BoltzTraP2 26.3.1", "known_error": "In our tests on 28 metals, its plasma frequencies missed the measured ones by 13% in the median and were mostly too high, most of all in the magnets Fe and FeSn, at 1.7 and 2.6 times the measured."}, "notes": ["BoltzTraP2 interpolated the bands from 301 irreducible k-points. The sums over the Fermi surface are at 300 K, without spin–orbit coupling, averaged over magnetic domains. The plasma frequency is Drude's, unscreened. All electrons are taken to have one mean free path λ, which isn't calculated. Correlations that make electrons heavier are left out.", "These are the figures of the magnetic order that is given, and can change much with that order.", "The remaining notes are on the crystal's structure and ground state.", "r²SCAN can give a metal moments that are too large, or that the real one lacks, and can choose the wrong order.", "r²SCAN's large moments on Mn made several metals' volumes over 5% too large in our tests."], "caution": "The crystal's structure or ground state is in some doubt; see the notes after the results.", "values": {"plasma_frequency_eV": 2.72, "rms_fermi_velocity_1e5_m_per_s": 2.67, "resistivity_times_mean_free_path_1e-16_ohm_m2": 19.2, "lowest_plasma_frequency_eV": 2.59, "highest_plasma_frequency_eV": 2.78, "resistivity_times_mean_free_path_along_best_axis_1e-16_ohm_m2": 18.9, "resistivity_times_mean_free_path_along_worst_axis_1e-16_ohm_m2": 19.9, "spin_polarisation_of_current_percent": 22}, "structure": {"cell": {"a": 5.526, "c": 4.394}, "sites": [["Mn", "6h", 0.8334, 0.6668, 0.25], ["Ga", "2c", "1/3", "2/3", 0.25]], "relaxed_in": "r²SCAN", "starting_structure": "a calculated one from the Materials Project"}, "ground_state": {"method": "r²SCAN", "program": "dft", "energy_above_hull_meV_per_atom": 0, "magnetic_order": "ferrimagnetic"}, "notes_on_the_results": {"notes": ["The plasma frequency is 2.78 eV in the ab plane and 2.59 along c, with a root mean square of 2.72.", "The resistivity times λ is 18.9 × 10⁻¹⁶ Ω m² in the ab plane and 19.9 along c, with a harmonic mean of 19.2.", "The mean plasma frequency is 2.12 eV for the majority spin and 1.70 eV for the minority spin, which add in squares. In these sums the two spins have 0.28 and 0.30 states per eV and atom, with root-mean-square velocities of 3.00 and 2.32 × 10⁵ m/s. With one relaxation time, the current's spin polarisation is 22%, in favour of the majority spin.", "The remaining notes are on the crystal's structure and ground state.", "A non-collinear magnetic order, of which none was calculated, is likely to be lower.", "In its magnetic order, a distortion strains the crystal by up to 2.4% and shifts atoms by up to 0.09 Å, which is averaged out in the structure that is given."]}, "run_times": {"this_property": ["r²SCAN single point with band energies, 3 runs (8 atoms, 1,100 k-points, spin-polarised): from 28 s (bands at 120 k-points) to 1.8 min (bands at 320 k-points) on 16 vCPUs, summing to 3.3 min.", "BoltzTraP2, band interpolation and Boltzmann transport, 2 runs (8 atoms, 13 bands): 6 s (120 irreducible k-points) and 7 s (301 irreducible k-points) on 4 vCPUs (Intel Xeon).", "Together these used 54 vCPU-minutes."]}}